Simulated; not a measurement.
{"formula": "HgGa4P4Se", "space_group": "R3m", "property": "band gap", "method": {"name": "HSE06, without phonons or spin–orbit coupling, but for the values that name the coupling", "program": "dft", "known_error": "In our tests on 150 semiconductors to which it gave 1 to 4 eV, HSE06 missed the measured gap by 0.3 eV on average, and was up to about 1 eV too narrow in ionic ones."}, "notes": ["The change that spin–orbit coupling makes to the gap is from HSE06 made self-consistent with it.", "In our tests on 16 gaps under 4 eV, HSE06 with the coupling was 0.2 eV narrower than measured on average, and it can be 1 eV narrower in an ionic crystal."], "values": {"band_gap_eV": 1.64, "gap_type": "direct", "valence_top_at": "Γ", "conduction_bottom_at": "Γ", "least_direct_gap_eV": 1.64, "band_gap_with_spin_orbit_eV": 1.52, "least_direct_gap_with_spin_orbit_eV": 1.52}, "structure": {"cell": {"a": 3.904, "c": 49.27}, "sites": [["Hg", "3a", 0, 0, 0], ["Ga", "3a", 0, 0, 0.1919], ["Ga", "3a", 0, 0, 0.3981], ["Ga", "3a", 0, 0, 0.5885], ["Ga", "3a", 0, 0, 0.795], ["P", "3a", 0, 0, 0.0494], ["P", "3a", 0, 0, 0.2399], ["P", "3a", 0, 0, 0.4461], ["P", "3a", 0, 0, 0.843], ["Se", "3a", 0, 0, 0.6374]], "relaxed_in": "r²SCAN", "starting_structure": "a calculated one, made by putting other elements into a structure from the Materials Project or the Crystallography Open Database and relaxing it with the learned potential PET-OMat"}, "ground_state": {"method": "r²SCAN", "program": "dft", "energy_above_hull_meV_per_atom": 29, "band_gap_eV": 1.2, "band_gap_with_spin_orbit_eV": 1.1, "magnetic_order": "none"}, "run_times": {"this_property": ["HSE06 single point with band energies (10 atoms, 100 k-points, bands at 2 k-points): 21 min on 16 vCPUs (AMD EPYC).", "HSE06 single point (10 atoms, 25 k-points): 23 s on 16 vCPUs (Intel Xeon).", "HSE06+SOC single point (10 atoms, 25 k-points): 1.7 min on 16 vCPUs (AMD EPYC).", "Together these used 6.2 vCPU-hours."]}}